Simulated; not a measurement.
{"formula": "Li3Mn2US6", "space_group": "C2/m", "property": "magnetic ordering temperature, exchange couplings and magnons", "method": {"name": "r²SCAN fit to collinear orders' energies, with a classical Monte Carlo", "program": "The DFT code and UppASD 6.0.2", "known_error": "On insulators in our tests, it came within a quarter of the measured ordering temperature for 8 of 17, and was mostly too high."}, "notes": ["These values belong to the calculated collinear order, which may well not be the real one, and another order would have others.", "The couplings are from the energies of collinear orders, with the relaxed crystal held. 26 runs were made, in cells of up to 24 atoms. The k-meshes have 18 to 36 points.", "The Curie–Weiss temperature is much rougher than an ordering temperature, and can have the wrong sign where couplings compete.", "For Cr, Mn, Fe and Ni, r²SCAN's couplings are about 1.2 to 2.2 times too strong (judging by Alaei et al., arXiv:2504.15764). Classical spins order too low, which partly hides that in the temperature.", "The remaining notes are on the crystal's structure and ground state.", "A partly filled 5f shell has several states in r²SCAN, and a calculation can end in one that is up to 0.1 eV per atom above the lowest, with another gap and another ranking of the magnetic orders.", "The ground state's moments on uranium are the spins alone, without the orbital moments that spin–orbit coupling brings. The real moments on uranium, and their order, may be quite different, or they may vanish.", "r²SCAN puts the filled 5f levels of uranium too high and the empty ones too low, so the real gap may be much wider than r²SCAN's.", "With spin–orbit coupling a gap in r²SCAN is usually too narrow, so it needn't be nearer the real one than the gap without.", "r²SCAN can choose the wrong magnetic order, or give one to a crystal that really has none."], "caution": "Some of these results are doubtful; see the notes after them.", "values": {"neel_temperature_K": null}, "structure": {"cell": {"a": 6.407, "b": 11.097, "c": 6.486, "beta": 109.18}, "sites": [["Li", "2a", 0, 0, 0], ["Li", "4g", 0, 0.3336, 0], ["Mn", "4h", 0, 0.1669, 0.5], ["U", "2d", 0, 0.5, 0.5], ["S", "4i", 0.2438, 0, 0.7417], ["S", "8j", 0.2489, 0.3317, 0.7431]], "relaxed_in": "r²SCAN", "starting_structure": "a calculated one from the Alexandria database"}, "ground_state": {"method": "r²SCAN", "program": "dft", "energy_above_hull_meV_per_atom": 0, "magnetic_order": "antiferromagnetic", "kind_of_order_is_decided_in_this_method": false}, "notes_on_the_results": {"notes": ["Because of the f moments of U, none of the figures below is given as a value.", "They are fitted to E = −Σ J e·e over pairs of unit vectors, so a positive J favours parallel spins. There are 16 couplings, out to 7.5 Å, which take in those of longer bonds. Of the couplings, 7 are too small to tell from none, and taken as none. The fit has no separate term for 4 bonds within that reach, the shortest at 7.40 Å, so their couplings are either missing or taken in by others. The fit misses the energies by 0.27 meV per spin, where those energies span 34 meV per spin. The spins are Mn 5.0 and U 1.0 μB, by the orders' net moments. Spin–orbit coupling is left out, and the functional describes the f moments of U badly, so what follows may be far from the truth.", "The chief couplings in meV, each with the first atom's number of such neighbours and how their spins lie: Mn–Mn −4.7 (1 at 3.70 Å, opposed), −4.4 (2 at 3.70 Å, opposed), −0.36 (4 at 6.41 Å, parallel), −14.7 (1 at 7.39 Å, opposed), −0.49 (2 at 7.47 Å, parallel); Mn–U +6.4 (3 at 3.70 Å, half opposed), +1.0 (2 at 7.40 Å, half opposed), +0.42 (2 at 7.47 Å, half opposed).", "All of one atom's couplings add up to: Mn +25.7, U 0.00 meV. In such a sum each counts as positive where it favours this order. In the model, parallel spins lie 4.2 meV per spin above this order, with the structure held.", "Cooled in UppASD, the model ends in a spiral or canted state, 4.4 meV per spin below this order. That gain is 33.8% of the cooled state's energy. In that state the Mn–U pairs at 3.70 Å that are opposed in this order have a mean cosine of +0.58, and the Mn–Mn pairs at 3.70 Å that are opposed in this order have a mean cosine of −0.21.", "In a classical Monte Carlo (UppASD) the cooled state orders at 34 K, against 107 K in mean field. That state isn't the collinear order that was calculated. In one direction its order has next to no stiffness, since its layers or chains are hardly coupled or since couplings cancel, and a lone layer or chain of such spins never quite orders. So the Monte Carlo's figure is only an estimate: the temperature at which the order spreads across the finite sample that was simulated, or across one of its layers. Whether and where the real crystal orders would depend on its anisotropy and on quantum fluctuations, which are left out. The Curie–Weiss temperature is −83 K for these classical spins.", "With the same couplings, quantum spins that all had one S would have mean-field and Curie–Weiss temperatures (S + 1)/S times as large as these classical ones. But the model's moments differ in size, and if the real spins do too, no such factor holds.", "The remaining notes are on the crystal's structure and ground state.", "The magnetic order is undecided, since the lowest states are too close to rank with confidence.", "The gap depends on the order: in r²SCAN and on the same k-points, another state, with a net moment of 1.0 μB per formula unit, has a gap that is 0.13 eV narrower."]}, "run_times": {"this_property": ["r²SCAN single point, 19 runs (24 atoms, spin-polarised): from 6 s to 26 s (both of those: 24 k-points) on 16 vCPUs, summing to 4.8 min.", "r²SCAN single point, 7 runs (spin-polarised): from 24 s (12 atoms, 36 k-points) to 76 s (24 atoms, 18 k-points) on 4 vCPUs (Intel Xeon), summing to 5.1 min.", "UppASD, classical Heisenberg Monte Carlo temperature scan with the model's ground state (6 spins and 48 couplings per cell, supercells of some thousands of spins): 1.8 min on 16 vCPUs (AMD EPYC).", "Together these used 2.1 vCPU-hours."]}}